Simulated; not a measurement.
{"formula": "La3Au3Bi4", "space_group": "I-43d", "property": "dielectric response", "method": {"name": "r²SCAN perturbation theory for the field, and r²SCAN+rVV10 finite displacements for the vibrations, at 0 K", "program": "dft", "known_error": "In our tests against measurements, in r²SCAN, electronic permittivities over 5, in transition metals' compounds, were typically 16% too high (12 crystals), and static ones from 20 to 40 were 16% off (20, mostly measured at room temperature)."}, "notes": ["In our tests on crystals that have gaps under 1.5 eV and no Pb or Bi, the electronic permittivity was up to 40% off.", "The indices and the reflectance, at normal incidence, hold well below the gap and above the vibrations, and the polarisability is by Clausius and Mossotti's relation.", "Tensors have x along a and y in the plane of a and b, and a Born tensor is that of the atom at its site's listed position, with a row for each direction of the field.", "The listed frequencies are harmonic, at Γ and transverse, with each degenerate set given once. Stability away from Γ wasn't calculated.", "The static permittivity is for a cell that keeps its shape, so it leaves out any part from a piezoelectric strain.", "The remaining notes are on the crystal's structure and ground state.", "The ground state's band edges weren't searched for again with spin–orbit coupling, so its gap with that may be too wide. The ground state's two gaps alone don't show whether spin–orbit coupling has inverted the bands.", "Without spin–orbit coupling, the gap in r²SCAN+rVV10 of a compound of Pb, Bi or Po can be far wider than the real one, as it is in PbTe and Bi₂Te₃.", "With spin–orbit coupling a gap in r²SCAN+rVV10 is usually too narrow, unless the bands are inverted, so it needn't be nearer the real one than the gap without."], "caution": "Some of these results are doubtful; see the notes after them.", "values": {"static_permittivity": 33.8, "electronic_permittivity": 28.4, "ionic_permittivity": 5.37, "refractive_index": 5.33, "principal_refractive_indices": [5.331, 5.331, 5.331], "birefringence": 0.0, "reflectance_below_the_gap": 0.468, "electronic_polarisability_Å3_per_formula_unit": 59.4, "static_permittivity_tensor": [[33.8, 0, 0], [0, 33.8, 0], [0, 0, 33.8]], "electronic_permittivity_tensor": [[28.4, 0, 0], [0, 28.4, 0], [0, 0, 28.4]], "born_charges_e": [{"site": "La", "mean": 2.96, "tensor": [[4.47, 0, 0], [0, 2.21, -0.11], [0, 0.11, 2.21]]}, {"site": "Au", "mean": -0.04, "tensor": [[0.57, 0, 0], [0, -0.35, 0.02], [0, -0.02, -0.35]]}, {"site": "Bi", "mean": -2.19, "tensor": [[-2.19, -0.54, 0.04], [0.04, -2.19, -0.54], [-0.54, 0.04, -2.19]]}], "infrared_active_frequencies_cm-1": [46, 50, 85, 93, 102, 112, 117, 132], "permittivity_that_each_adds": [0.2, 1.02, 0.01, 0.26, 0.04, 3.33, 0.15, 0.37], "other_optical_frequencies_cm-1": [46, 53, 57, 58, 72, 73, 77, 90, 104, 107, 108, 114, 119, 123, 132], "highest_polar_longitudinal_frequency_cm-1": 134}, "structure": {"cell": {"a": 10.334}, "sites": [["La", "12a", 0.375, 0, 0.25], ["Au", "12b", 0.875, 0, 0.25], ["Bi", "16c", 0.0874, 0.0874, 0.0874]], "relaxed_in": "r²SCAN+rVV10", "starting_structure": "a calculated one from the Materials Project"}, "ground_state": {"method": "r²SCAN+rVV10", "program": "dft", "energy_above_hull_meV_per_atom": 0, "magnetic_order": "none"}, "notes_on_the_results": {"notes": ["The least direct gap is only 0.61 eV in r²SCAN+rVV10, whose gaps are usually too narrow, and spin–orbit coupling is left out, so the electronic permittivity and the figures that follow from it may be far off.", "Of the 5.37 that the ions add to the mean permittivity, 3.33 comes from the vibration at 112 cm⁻¹ (kinetic energy 76% La and 16% Bi) and 1.02 from that at 50 cm⁻¹ (58% Au and 37% Bi). The lowest vibration that adds 0.1 or more is at 46 cm⁻¹ (60% Au, 25% Bi and 16% La), and adds 0.20. The polar vibrations' mean frequency, weighted by what each adds and taken over inverse squares, is 80 cm⁻¹.", "The lowest optical vibration's kinetic energy is 65% Au, 19% Bi and 15% La, and the highest one's 51% Au and 48% Bi.", "Spin–orbit coupling may invert the bands, and these values, which leave it out, could then be far off."]}, "run_times": {"this_property": ["r²SCAN+rVV10 finite-difference Γ-point phonons with their ground state (20 atoms, 5×5×5 k-mesh): 7.5 min on 16 vCPUs (AMD EPYC).", "r²SCAN DFPT permittivity and Born charges with their ground state (20 atoms, 5×5×5 k-mesh, further k-points of its own for the field's response): 3.4 min on 16 vCPUs (AMD EPYC).", "Together these used 2.9 vCPU-hours."]}}